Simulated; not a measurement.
{"formula": "K2ReH9", "space_group": "P-62m", "property": "the gap and the moments in a hybrid functional", "method": {"name": "a hybrid functional, starting from the crystal as relaxed in r²SCAN", "program": "dft", "settings": {"hybrid": "PBE0"}, "run_in": "PBE0", "as_run": ["The DFT code calculated the crystal as relaxed in r²SCAN, with no atom moved, in PBE0, which has 25% exact exchange at every range, with the rest of exchange and correlation from PBE."], "in_general": "Bands and any moments are made self-consistent in the hybrid from the ground state's magnetic order, with atoms held and without spin–orbit coupling. The less a crystal screens, the more exact exchange it needs. In our tests against 125 nonmagnetic solids' measured gaps, HSE06 was mostly nearer where PBE0 gave under 5 eV, which averaged 0.5 too wide. PBE0 was nearer above. Beyond 6.5 eV both fell short. The DFT code gives the levels and the moments, and our own scripts find the band edges among them."}, "notes": ["The DFT code calculated the crystal as relaxed in r²SCAN, with no atom moved, in PBE0, which has 25% exact exchange at every range, with the rest of exchange and correlation from PBE."], "values": {"band_gap_by_PBE0_in_eV": 7.2}, "structure": {"cell": {"a": 9.508, "c": 5.516}, "sites": [["K", "3f", 0.408, 0, 0], ["K", "3g", 0.7372, 0, 0.5], ["Re", "1a", 0, 0, 0], ["Re", "2d", "1/3", "2/3", 0.5], ["H", "3f", 0.8241, 0, 0], ["H", "6i", 0.1271, 0, 0.2155], ["H", "6k", 0.1435, 0.51, 0.5], ["H", "12l", 0.2228, 0.6909, 0.2786]], "relaxed_in": "r²SCAN", "starting_structure": "a measured one from the Crystallography Open Database"}, "notes_on_the_results": {"notes": ["Band gap (PBE0): 7.20 eV, indirect, from L to Γ. The least direct gap is 7.28 eV, at H. r²SCAN's own gap is 5.66 eV, from L to K, and its least direct gap is 5.75 eV."]}, "run_times": {"this_calculation": ["PBE0 single point with band energies (36 atoms, 16 k-points, bands at 2 k-points): 24 s on 16 vCPUs (AMD EPYC)."]}}